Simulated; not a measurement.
{"series": "Ions by the loss of Cl from MoH₃₋ₙClₙ, in the gas", "what_changes": "the number of H ligands that Cl replaces, n", "about": "These values are gathered from the members' own records, and the series may have further members that aren't given here. A pair of members is compared in the methods that have both. The methods disagree on it if two put it in opposite orders, each by more than any stated margin, and it's otherwise too close to tell if one is within that margin. Signs are counted likewise. A percentage is null where the mean size is within the margin. Agreement between methods doesn't show that they're right.", "quantities": [{"quantity": "the threshold at 0 K of dissociative attachment, with the electron on what is lost, in eV", "methods_and_checks": ["A threshold is the least energy that an electron has to bring for the parts at rest, with no barrier or resonance calculated, and a negative one means that the step gives out energy. Single points in PySCF, in a triple-zeta basis with diffuse functions (quadruple zeta for CCSD(T)), on ωB97X-D3(BJ) structures, with a shared spin–orbit shift and, unless the value is vertical, zero-point energy. A member may never have been made. Each ion has the lowest form that any start reached. Other isomers weren't searched for, and may lie lower. Thresholds of attachment aren't checked against measurements."], "members": [{"member": "e⁻ + MoH2Cl → MoH2 + Cl⁻", "ωB97M-V": 0.39, "PBE0-D3(BJ)": 0.39, "r²SCAN-D4": 0.44, "B2GP-PLYP-D3(BJ)": 0.47, "CCSD(T)": 0.39}, {"member": "e⁻ + MoHCl2 → MoHCl + Cl⁻", "ωB97M-V": 0.35, "PBE0-D3(BJ)": 0.4, "r²SCAN-D4": 0.44, "B2GP-PLYP-D3(BJ)": 0.46, "CCSD(T)": 0.4}, {"member": "e⁻ + MoCl3 → MoCl2 + Cl⁻", "ωB97M-V": 0.35, "PBE0-D3(BJ)": 0.43, "r²SCAN-D4": 0.47, "B2GP-PLYP-D3(BJ)": 0.48, "CCSD(T)": 0.41}], "agreement": {"margin": 0.05, "all methods": {"on_each_member's_sign": {"agree": 3, "disagree": 0}, "on_each_pair's_order": {"agree": 0, "disagree": 0, "too_close_to_tell": 3}}, "PBE0-D3(BJ) against ωB97M-V": {"on_each_member's_sign": {"agree": 3, "disagree": 0}, "on_each_pair's_order": {"agree": 0, "disagree": 0, "too_close_to_tell": 3}, "mean_difference": 0.0433, "mean_absolute_difference_as_percent_of_the_mean_size": 11.9, "mean_absolute_difference_in_changes_between_members_as_percent_of_their_mean_size": null}, "r²SCAN-D4 against ωB97M-V": {"on_each_member's_sign": {"agree": 3, "disagree": 0}, "on_each_pair's_order": {"agree": 0, "disagree": 0, "too_close_to_tell": 3}, "mean_difference": 0.0867, "mean_absolute_difference_as_percent_of_the_mean_size": 23.9, "mean_absolute_difference_in_changes_between_members_as_percent_of_their_mean_size": null}, "B2GP-PLYP-D3(BJ) against ωB97M-V": {"on_each_member's_sign": {"agree": 3, "disagree": 0}, "on_each_pair's_order": {"agree": 0, "disagree": 0, "too_close_to_tell": 3}, "mean_difference": 0.107, "mean_absolute_difference_as_percent_of_the_mean_size": 29.4, "mean_absolute_difference_in_changes_between_members_as_percent_of_their_mean_size": null}, "CCSD(T) against ωB97M-V": {"on_each_member's_sign": {"agree": 3, "disagree": 0}, "on_each_pair's_order": {"agree": 0, "disagree": 0, "too_close_to_tell": 3}, "mean_difference": 0.0367, "mean_absolute_difference_as_percent_of_the_mean_size": 10.1, "mean_absolute_difference_in_changes_between_members_as_percent_of_their_mean_size": null}}}, {"quantity": "the threshold at 0 K of dissociative ionisation, in eV", "methods_and_checks": ["A threshold is the least energy that an electron has to bring for the parts at rest, with no barrier or resonance calculated, and a negative one means that the step gives out energy. Single points in PySCF, in a triple-zeta basis with diffuse functions (quadruple zeta for CCSD(T)), on ωB97X-D3(BJ) structures, with a shared spin–orbit shift and, unless the value is vertical, zero-point energy. A member may never have been made. Each ion has the lowest form that any start reached. Other isomers weren't searched for, and may lie lower. The check that follows covers only the members that are marked as within it. On 16 measured thresholds of dissociative ionisation (of halomethanes, three hydrides and three carbonyls), ωB97M-V is off by a mean of 0.25 eV (2.1%), which passes the limit of 3% that was set beforehand, as do its trends."], "members": [{"member": "e⁻ + MoH2Cl → MoH2⁺ (rearranged) + Cl + 2 e⁻", "note": "MoH2⁺ has 1 new H–H contact at a bonding distance (0.77 Å). So this value isn't comparable with an intact ion's.", "ωB97M-V": 10.97, "PBE0-D3(BJ)": 11.03, "r²SCAN-D4": 11.34, "B2GP-PLYP-D3(BJ)": 10.94, "CCSD(T)": 10.93}, {"member": "e⁻ + MoHCl2 → MoHCl⁺ (rearranged) + Cl + 2 e⁻", "note": "MoHCl⁺ has 1 stretched or broken Mo–H bond (3.12 Å) and 1 new Cl–H contact at a bonding distance (1.29 Å). So this value isn't comparable with an intact ion's.", "ωB97M-V": 11.99, "PBE0-D3(BJ)": 12.02, "r²SCAN-D4": 12.35, "B2GP-PLYP-D3(BJ)": 12.05, "CCSD(T)": 12.01}, {"member": "e⁻ + MoCl3 → MoCl2⁺ + Cl + 2 e⁻", "ωB97M-V": 12.62, "PBE0-D3(BJ)": 12.59, "r²SCAN-D4": 12.57, "B2GP-PLYP-D3(BJ)": 12.55, "CCSD(T)": 12.55}], "agreement": {"margin": 0.05, "all methods": {"on_each_member's_sign": {"agree": 3, "disagree": 0}, "on_each_pair's_order": {"agree": 3, "disagree": 0}}, "PBE0-D3(BJ) against ωB97M-V": {"on_each_member's_sign": {"agree": 3, "disagree": 0}, "on_each_pair's_order": {"agree": 3, "disagree": 0}, "mean_difference": 0.02, "mean_absolute_difference_as_percent_of_the_mean_size": 0.3, "mean_absolute_difference_in_changes_between_members_as_percent_of_their_mean_size": 5.5}, "r²SCAN-D4 against ωB97M-V": {"on_each_member's_sign": {"agree": 3, "disagree": 0}, "on_each_pair's_order": {"agree": 3, "disagree": 0}, "mean_difference": 0.227, "mean_absolute_difference_as_percent_of_the_mean_size": 2.2, "mean_absolute_difference_in_changes_between_members_as_percent_of_their_mean_size": 25.5}, "B2GP-PLYP-D3(BJ) against ωB97M-V": {"on_each_member's_sign": {"agree": 3, "disagree": 0}, "on_each_pair's_order": {"agree": 3, "disagree": 0}, "mean_difference": -0.0133, "mean_absolute_difference_as_percent_of_the_mean_size": 0.4, "mean_absolute_difference_in_changes_between_members_as_percent_of_their_mean_size": 7.9}, "CCSD(T) against ωB97M-V": {"on_each_member's_sign": {"agree": 3, "disagree": 0}, "on_each_pair's_order": {"agree": 3, "disagree": 0}, "mean_difference": -0.03, "mean_absolute_difference_as_percent_of_the_mean_size": 0.4, "mean_absolute_difference_in_changes_between_members_as_percent_of_their_mean_size": 5.5}}}, {"quantity": "the threshold at 0 K of dissociative attachment, with the electron on what remains, in eV", "methods_and_checks": ["A threshold is the least energy that an electron has to bring for the parts at rest, with no barrier or resonance calculated, and a negative one means that the step gives out energy. Single points in PySCF, in a triple-zeta basis with diffuse functions (quadruple zeta for CCSD(T)), on ωB97X-D3(BJ) structures, with a shared spin–orbit shift and, unless the value is vertical, zero-point energy. A member may never have been made. Each ion has the lowest form that any start reached. Other isomers weren't searched for, and may lie lower. Thresholds of attachment aren't checked against measurements."], "members": [{"member": "e⁻ + MoH2Cl → MoH2⁻ + Cl", "ωB97M-V": 2.96, "PBE0-D3(BJ)": 2.92, "r²SCAN-D4": 3.04, "B2GP-PLYP-D3(BJ)": 3.04, "CCSD(T)": 2.84}, {"member": "e⁻ + MoHCl2 → MoHCl⁻ + Cl", "ωB97M-V": 2.19, "PBE0-D3(BJ)": 2.14, "r²SCAN-D4": 2.26, "B2GP-PLYP-D3(BJ)": 2.23, "CCSD(T)": 2.06}, {"member": "e⁻ + MoCl3 → MoCl2⁻ + Cl", "ωB97M-V": 1.58, "PBE0-D3(BJ)": 1.57, "r²SCAN-D4": 1.71, "B2GP-PLYP-D3(BJ)": 1.63, "CCSD(T)": 1.48}], "agreement": {"margin": 0.05, "all methods": {"on_each_member's_sign": {"agree": 3, "disagree": 0}, "on_each_pair's_order": {"agree": 3, "disagree": 0}}, "PBE0-D3(BJ) against ωB97M-V": {"on_each_member's_sign": {"agree": 3, "disagree": 0}, "on_each_pair's_order": {"agree": 3, "disagree": 0}, "mean_difference": -0.0333, "mean_absolute_difference_as_percent_of_the_mean_size": 1.5, "mean_absolute_difference_in_changes_between_members_as_percent_of_their_mean_size": 2.9}, "r²SCAN-D4 against ωB97M-V": {"on_each_member's_sign": {"agree": 3, "disagree": 0}, "on_each_pair's_order": {"agree": 3, "disagree": 0}, "mean_difference": 0.0933, "mean_absolute_difference_as_percent_of_the_mean_size": 4.2, "mean_absolute_difference_in_changes_between_members_as_percent_of_their_mean_size": 4.3}, "B2GP-PLYP-D3(BJ) against ωB97M-V": {"on_each_member's_sign": {"agree": 3, "disagree": 0}, "on_each_pair's_order": {"agree": 3, "disagree": 0}, "mean_difference": 0.0567, "mean_absolute_difference_as_percent_of_the_mean_size": 2.5, "mean_absolute_difference_in_changes_between_members_as_percent_of_their_mean_size": 2.9}, "CCSD(T) against ωB97M-V": {"on_each_member's_sign": {"agree": 3, "disagree": 0}, "on_each_pair's_order": {"agree": 3, "disagree": 0}, "mean_difference": -0.117, "mean_absolute_difference_as_percent_of_the_mean_size": 5.2, "mean_absolute_difference_in_changes_between_members_as_percent_of_their_mean_size": 2.2}}}]}